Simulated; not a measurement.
{"formula": "NH4CoPO4·H2O", "space_group": "Pnma", "property": "Bader charges", "method": {"name": "r²SCAN+U+rVV10 (U = 2.3 eV on Co), with Bader's analysis of the density", "program": "our DFT code", "known_error": "In our tests on over 100 crystals, our DFT code's and VASP's mean charges of an element differed by 0.01 e in the median, and by about 0.3 e at most, in perchlorates, where our DFT code's match a calculation with all the electrons."}, "notes": ["Sites are numbered by element in the order of the structure's list, and are given only where an element's atoms differ by 0.05 e or more.", "A Bader charge is not an oxidation state: in a salt it's usually smaller, and in an alloy it also counts how the atoms share the space.", "Our own script averages the atoms' charges, and gives any maximum of the density on a bond between two like atoms of a non-metal or metalloid to those atoms.", "The remaining notes are on the crystal's structure and ground state.", "In our tests on oxides, the gap in r²SCAN with a U missed measured ones by 0.5 eV on average, and was about as often too wide as too narrow.", "r²SCAN+U+rVV10 can choose the wrong magnetic order, or give one to a crystal that really has none."], "values": {"mean_charges_e": {"N": -1.22, "H": 0.55, "Co": 1.46, "P": 3.86, "O": -1.48}, "charges_of_unlike_sites_e": {"H1": 0.53, "H2": 0.53, "H3": 0.49, "H4": 0.63, "O1": -1.25, "O2": -1.55, "O3": -1.54, "O4": -1.53}, "mean_basin_volumes_Å3": {"N": 16.4, "H": 2.2, "Co": 9.3, "P": 2.8, "O": 14.8}}, "structure": {"cell": {"a": 17.42, "b": 5.594, "c": 4.752}, "sites": [["N", "4c", 0.014, 0.25, 0.2434], ["H", "4c", 0.4778, 0.25, 0.4315], ["H", "4c", 0.4818, 0.25, 0.071], ["H", "8d", 0.0472, 0.0982, 0.2408], ["H", "8d", 0.155, 0.1111, 0.8164], ["Co", "4c", 0.2371, 0.25, 0.3897], ["P", "4c", 0.3467, 0.25, 0.817], ["O", "4c", 0.1474, 0.25, 0.6947], ["O", "4c", 0.333, 0.25, 0.1319], ["O", "4c", 0.4335, 0.25, 0.7567], ["O", "8d", 0.1914, 0.5302, 0.1692]], "relaxed_in": "r²SCAN+U+rVV10 (U = 2.3 eV on Co)", "starting_structure": "a calculated one from the Materials Project"}, "ground_state": {"method": "r²SCAN+U+rVV10", "program": "our DFT code", "energy_above_hull_meV_per_atom": 0, "magnetic_order": "antiferromagnetic"}, "run_times": {"this_property": ["Our DFT code, r²SCAN+U+rVV10 single point with Bader charges (56 atoms, 100 k-points, spin-polarised): 2.1 min on 16 vCPUs (AMD EPYC)."]}}